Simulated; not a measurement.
{"material": "amorphous In₅₇Al₃₀Zr₁₃ oxide", "nominal_atomic_percent": {"Al": 11.7, "In": 22.22, "O": 61.01, "Zr": 5.07}, "how_its_cells_were_made": "The learned potential PET-MAD-S 1.6 cooled 6 melts of about 100 atoms (starting temperature 3400 to 3600 K) at 75 to 80 K/ps, with its pressure corrected to DFT's, to 45% of their starting temperature, and then to 300 K in a few ps. VASP, in r²SCAN+rVV10 without spin, then relaxed each glass's atoms and volume at 0 K. Springs kept the hot anions from pairing. So fast a quench leaves more disorder than a real glass has, and the composition may really crystallise or unmix.", "cells": 6, "density": {"method": "The volume that VASP's r²SCAN+rVV10 gave after the learned potential's quench.", "known_error": "It was 4% from the measured density (root mean square) in 45 oxide glasses and dense films.", "g_per_cm3": 5.71}, "thermal_conductivity": {"method": "Calculated by the harmonic theory of Allen and Feldman, in r²SCAN+rVV10 without spin, by our plane-wave PAW DFT code. That relaxed each cell's atoms again at its volume, to 0.003 eV/Å, and found its force constants by perturbation theory, at 500 eV and Γ. They were interpolated to 4×4×4 wavevectors, with the long-ranged forces of the Born charges. A mode's diffusivity sums its couplings to the others by the heat flux, and we gave that sum's delta function a Gaussian's standard deviation of 1.1 to 1.2 meV, which is four spacings of the lower half of the modes. The modes have Bose–Einstein statistics, and the structure is frozen at every temperature. Anharmonicity, the long free paths of sound waves, any electrons' heat and a film's interfaces are left out.", "known_error": "It usually reads low, and it failed its check on films. For about 55 bulk oxide glasses at room temperature, it gave a median 0.8 of the measured value, and 0.65 to 1.1 for eight in ten. About a quarter of those were measured as diffusivities, which we multiplied by our own heat capacities. For 19 oxide and nitride films the median was 0.8 too, but that range was 0.5 to 1.6, and it predicted the changes between one laboratory's films no better than assuming none. In–Zn and In–Ga–Zn oxides read 0.45 to 0.75, and no oxide of Hf or Zr could be checked. Other temperatures are nearly unchecked, and the cold values can be much lower still, as Si₃N₄'s was at 100 K.", "numerical_tests": "In tests on three to fourteen oxide cells each, other k-points, a higher cutoff or HSE06 moved the value at 300 K by under 2%. Twice the atoms moved Al₂O₃'s by 2%, and SiO₂'s by −1 ± 8%. VASP's force constants, with our own sum, agreed within 3% in two cells.", "cautions": ["Some of these results are doubtful; see the notes after them."], "at_300_k_w_per_m_k": 0.825, "its_standard_error_over_the_cells": 0.01, "by_cell_at_300_k_w_per_m_k": {"1": 0.881, "2": 0.797, "3": 0.789, "4": 0.825, "5": 0.826, "6": 0.832}, "thermal_diffusivity_at_300_k_mm2_per_s": 0.333, "by_temperature_w_per_m_k": {"100 K": 0.422, "150 K": 0.577, "200 K": 0.689, "250 K": 0.769, "300 K": 0.825, "400 K": 0.895, "500 K": 0.934, "600 K": 0.958}, "notes_on_the_results": {"cautions": ["In cell 2, some interpolated modes away from Γ are imaginary, and are left out."]}}, "minimum_thermal_conductivity": {"method": "Cahill and Pohl's formula, for comparison, with the speeds of sound from Voigt's averages of VASP's r²SCAN+rVV10 elastic constants. For those a learned potential proposed how the ions follow a strain.", "known_error": "For about 75 oxides and nitrides, the value at 300 K was a median 1.0 times the measured one, and 0.7 to 1.6 for eight in ten. Such cells' Young's moduli average about a fifth under the measured ones, so the speeds are probably a tenth low.", "longitudinal_and_transverse_speeds_km_per_s": [5.55, 2.82], "at_300_k_w_per_m_k": 1.0, "at_high_temperature_w_per_m_k": 1.2}, "thermodynamics": {"method": "Our harmonic sums over the same r²SCAN+rVV10 modes of our DFT code, at constant volume.", "known_error": "They weren't checked against measurements. They leave out anharmonicity, expansion, the glass transition and the configurational entropy.", "heat_capacity_j_per_g_k": {"100 K": 0.177, "150 K": 0.267, "200 K": 0.339, "250 K": 0.393, "300 K": 0.433, "400 K": 0.485, "500 K": 0.515, "600 K": 0.533}, "vibrational_entropy_at_300_k_j_per_k_and_mole_of_atoms": 19.4, "zero_point_energy_mev_per_atom": 69.9}, "vibrations": {"method": "Our sums over the same harmonic r²SCAN+rVV10 modes and Allen–Feldman diffusivities of our DFT code, with the cells pooled. A participation ratio is 1 where all atoms share a mode's energy equally.", "known_error": "They weren't checked against measurements. In four cells of various glasses, VASP's wavenumbers agreed within about 5 cm⁻¹ (root mean square). So small a cell describes the lowest band poorly, and overstates a localised mode's participation ratio.", "columns": ["per cent of the modes", "their mean diffusivity in mm²/s", "per cent of the conductivity at 300 K", "their mean participation ratio at Γ", "per cent of the infrared intensity at Γ, by the Born charges of every cell"], "by_wavenumber_per_cm": {"0 to 50": [1.5, 0.952, 5.6, 0.13, 0.2], "50 to 100": [7.3, 0.492, 14.3, 0.22, 1.1], "100 to 150": [9.8, 0.431, 16.5, 0.27, 1.9], "150 to 200": [8.8, 0.389, 12.9, 0.36, 4.2], "200 to 250": [7.9, 0.323, 9.3, 0.39, 5.1], "250 to 300": [7.3, 0.277, 7.0, 0.4, 7.9], "300 to 350": [7.2, 0.281, 6.7, 0.37, 7.5], "350 to 400": [7.2, 0.272, 6.1, 0.35, 8.4], "400 to 450": [6.7, 0.269, 5.2, 0.34, 10.1], "450 to 500": [6.5, 0.256, 4.4, 0.32, 10.2], "500 to 550": [5.9, 0.246, 3.5, 0.29, 10.9], "550 to 600": [5.5, 0.234, 2.8, 0.26, 8.6], "600 to 650": [4.8, 0.225, 2.1, 0.24, 6.1], "650 to 700": [4.0, 0.204, 1.5, 0.18, 5.0], "700 to 750": [3.4, 0.167, 0.9, 0.15, 3.8], "750 to 800": [3.1, 0.151, 0.7, 0.12, 4.1], "800 to 850": [2.1, 0.147, 0.4, 0.09, 3.2], "850 to 900": [0.9, 0.083, 0.1, 0.05, 1.6], "900 to 950": [0.2, 0.025, 0.0, 0.03, 0.2]}}, "dielectric_response": {"method": "Perturbation theory in r²SCAN+rVV10 by our DFT code, on a shifted 2×2×2 mesh, with the ions' part from the harmonic modes at Γ. One soft mode can dominate that part in a cell, so these are medians over every cell.", "known_error": "These weren't themselves checked against measurements. In 356 oxide cells both constants were a median 2% above those of a method in VASP, whose static constant erred by about 25% against measured oxides. That one was 1.6 to 1.8 times too high for five of nine films with much La or Zr, and only 0.4 to 0.6 of the four highest measured constants, those of Nb₂O₅, SrTa₂O₆, LaLuO₃ and a bismuth borate.", "electronic_dielectric_constant": 3.98, "static_dielectric_constant": 16.9, "mean_born_charges_e": {"Al": 2.85, "In": 3.27, "O": -2.14, "Zr": 4.87}}, "run_times": ["r²SCAN+rVV10 relaxation, perturbation theory with a field and Allen–Feldman sums in our DFT code, 6 runs (100 atoms): 479 to 574 s each on 16 vCPUs (AMD EPYC)."]}